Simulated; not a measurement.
{"material": "amorphous SiO₂/largely crystalline HfO₂ with an oxide layer of 50% Po and 50% Ti", "family": "dipole layers between amorphous silica and largely crystalline hafnia", "design": {"dopant": "Po", "codopant": "Ti", "share": 50}, "added_cations_1e14_per_cm2": {"Po": 3.63, "Ti": 3.63}, "method": "Learned potentials made this structure. NEP89 quenched the two films, and PET-MAD relaxed them, and then, with every mass set to 25 u, melted the middle of the stack at 5000 K, held it at 3200 K for 4.5 ps, cooled it to 1400 K in 9 ps and then to 100 K, and relaxed it. r²SCAN at 500 eV (PAW, Γ point, dipole correction) then relaxed it for up to 12 steps, towards 0.12 eV/Å. Atoms tagged 0 stayed where the potentials put them, and those tagged 2 moved as one body. The undoped stacks' and crystalline oxides' values were calculated beforehand in the DFT code, with the same PAW files. A threshold shift is the vacuum step of a blank, which is the same stack with a layer of HfO₂, less this stack's.", "check_against_measurements": "This method missed its check: for six elements, differences between mean shifts were 0.32 V off, where 0.25 was allowed and predicting no change gives 0.44. That supports a large change's direction, and not its size. The other quantities are unchecked. No measured shift was compared for Po. Measured with Ti alone, in other stacks: about +0.25 V for 1 nm of its oxide (Maeng et al., Applied Physics Letters 96, 082905, 2010).", "limits": "There is no silicon channel, gate metal or fixed charge, and the layer was put at the interface by hand. The potentials have no explicit long-range electrostatics. PET-MAD's energies favour large dipoles more than r²SCAN's do, so it probably exaggerates differences between layers. The slab's free faces can set its gap. The melt's height is fixed by an assumed volume for each oxide, which the added thickness mostly repeats.", "note": "This is one small glass. Its step scatters from glass to glass by 0.6 to 1.2 V, depending on the layer, so only the mean of many is a prediction. A state's shares are as the DFT code divides it among the atoms, and another division would give other shares.", "zero_of_the_shifts": "The blank only adds HfO₂ to HfO₂, which should shift nothing, yet its vacuum step lies 0.26 ± 0.05 V from that of the stack with no layer, for an unknown cause. So the zero of these shifts is unsure by about that much, and those from the blank were mostly more negative than the measured ones.", "threshold_shift_of_all_cells_V": {"mean": -0.823, "standard_error": 0.069, "cells": 125, "mean_from_the_stack_with_no_layer": -0.55}, "r2SCAN": {"vacuum_step_hafnia_less_silica_eV": -0.527, "slab_gap_eV": 2.912, "highest_filled_state_shares": {"O": 0.95, "Si": 0.0, "Hf": 0.05, "Po": 0.0, "Ti": 0.0}, "lowest_empty_state_shares": {"O": 0.28, "Si": 0.01, "Hf": 0.01, "Po": 0.16, "Ti": 0.54}, "threshold_shift_V": -0.763, "largest_force_left_eV_per_angstrom": 0.118, "dopants": {"Po": {"effective_coordination_number": 3.75, "oxygen_bond_angstrom": 2.074, "share_of_its_oxygens_on_Si": 0.29, "share_of_its_oxygens_on_Hf": 0.59}, "Ti": {"effective_coordination_number": 4.38, "oxygen_bond_angstrom": 1.868, "share_of_its_oxygens_on_Si": 0.26, "share_of_its_oxygens_on_Hf": 0.53}}, "Si_O_Si_bridges": 42, "oxygens_on_one_Si": 12, "O_O_bonds": 0}, "structure_from_the_learned_potentials": {"cell_angstrom": [10.5, 10.5, 29.0], "elements": "O O O Si O Si Si Si Si O O O Si O O Si O O Si O Si O O Si O Si O Si O Si O O O O O Si O O Si O Si O O O O O O Si O O O O O O O Si O Si Si Si Si O Si O O O O O Si O O O O Hf O Hf Hf O O O O O O O O O Hf Hf O O O Hf O Hf O O O O Hf O Hf O O O Hf O Hf Hf O O O O Hf Hf Hf O Hf Hf O Hf O O O Hf Hf Hf O O O Hf O Hf O O O O O O O O Hf O O O O Po O Po Ti O O O Ti Ti Ti O Po O O O Po O O O O O O O", "tags": "101001111001011111000011000010001111110101010010000100011110101101010100221221221222211121211122222122112111212212211112111122121221112121111222111111111111111111111111", "positions_angstrom": [[2.336, 7.862, 10.632], [8.64, 5.703, 7.426], [2.414, 9.858, 9.036], [5.654, 4.928, 6.616], [6.681, 10.021, 8.725], [6.186, 1.058, 9.008], [4.297, 5.252, 10.724], [2.954, 7.591, 12.115], [1.761, 4.914, 9.12], [6.353, 4.644, 8.062], [8.553, 8.902, 7.307], [4.423, 3.659, 11.009], [1.719, 0.686, 8.407], [8.731, 0.667, 12.102], [2.243, 4.212, 12.917], [9.598, 9.932, 11.431], [4.954, 1.195, 10.055], [0.691, 10.307, 11.468], [2.967, 1.622, 5.838], [2.766, 3.223, 5.526], [8.082, 9.222, 8.805], [2.188, 3.916, 7.895], [9.268, 8.792, 12.515], [1.394, 1.222, 11.186], [8.873, 7.211, 5.278], [7.969, 4.474, 8.272], [9.904, 9.843, 5.266], [2.728, 4.519, 6.48], [1.06, 4.305, 10.434], [0.227, 0.651, 5.807], [0.451, 7.987, 6.648], [4.494, 1.259, 5.344], [10.045, 4.587, 12.57], [9.205, 9.719, 9.852], [8.352, 4.48, 9.826], [3.052, 8.368, 9.23], [1.212, 1.609, 9.621], [7.402, 7.79, 9.339], [8.563, 2.838, 5.884], [2.924, 1.375, 11.573], [8.208, 5.837, 5.855], [7.393, 1.863, 9.718], [2.876, 1.287, 7.432], [7.403, 3.203, 12.55], [8.455, 3.114, 7.498], [5.592, 3.574, 5.75], [3.852, 6.198, 12.007], [9.53, 8.482, 6.094], [0.432, 0.506, 7.423], [6.58, 5.996, 5.808], [1.726, 0.815, 5.145], [3.939, 8.845, 12.483], [4.114, 5.325, 6.741], [0.811, 6.047, 8.434], [7.326, 1.817, 5.469], [1.356, 7.329, 14.857], [6.25, 7.968, 11.641], [4.371, 2.044, 11.307], [6.008, 7.51, 10.105], [1.43, 6.865, 7.182], [5.508, 8.712, 12.869], [1.761, 5.754, 6.031], [0.937, 3.989, 12.023], [3.189, 5.499, 9.598], [8.563, 4.352, 5.199], [5.692, 5.91, 10.244], [5.712, 1.647, 7.583], [4.665, 8.24, 9.485], [5.797, 2.002, 6.012], [10.36, 6.672, 14.728], [2.737, 7.598, 7.812], [9.898, 2.016, 5.503], [8.23, 3.087, 22.041], [9.704, 10.086, 23.426], [6.611, 6.948, 18.056], [9.705, 3.086, 23.426], [1.866, 8.336, 22.323], [6.911, 4.808, 20.247], [0.5, 4.834, 23.793], [2.979, 6.586, 22.038], [1.829, 1.555, 20.052], [5.7, 6.588, 21.844], [8.558, 1.337, 23.854], [3.307, 4.836, 23.852], [8.228, 6.589, 22.042], [1.216, 8.796, 15.526], [5.195, 3.866, 16.922], [8.277, 9.878, 13.895], [0.499, 8.337, 23.796], [5.858, 3.458, 14.903], [5.699, 10.086, 21.845], [5.844, 9.968, 19.652], [7.52, 8.888, 20.158], [5.561, 6.13, 19.504], [0.453, 3.085, 21.838], [5.748, 1.336, 23.801], [2.982, 3.086, 22.038], [8.559, 8.338, 23.855], [4.453, 3.085, 23.428], [6.487, 9.726, 17.714], [7.117, 1.338, 22.33], [3.306, 1.337, 23.851], [9.872, 8.006, 19.534], [3.991, 0.034, 19.111], [7.118, 4.837, 22.328], [6.35, 10.009, 13.216], [3.165, 8.69, 18.605], [9.323, 9.828, 19.926], [0.45, 10.085, 21.839], [4.325, 5.058, 18.312], [0.451, 6.587, 21.839], [8.56, 4.839, 23.853], [5.956, 7.991, 16.456], [7.115, 8.338, 22.331], [1.869, 4.835, 22.323], [9.45, 1.632, 19.837], [0.852, 6.718, 19.707], [2.712, 1.424, 18.189], [1.429, 4.831, 20.277], [4.45, 10.086, 23.429], [1.931, 8.308, 20.261], [2.503, 6.734, 18.438], [0.409, 5.74, 17.802], [7.713, 2.81, 19.378], [1.867, 1.337, 22.322], [9.704, 6.587, 23.426], [4.839, 8.086, 19.695], [5.748, 4.836, 23.798], [4.457, 2.193, 17.573], [4.451, 6.585, 23.428], [5.703, 3.086, 21.844], [7.962, 0.223, 16.753], [1.66, 1.26, 16.27], [7.896, 5.808, 13.826], [3.306, 8.336, 23.85], [7.563, 8.922, 15.525], [0.499, 1.337, 23.794], [6.826, 1.192, 20.222], [5.715, 5.876, 15.893], [5.04, 1.807, 12.742], [0.527, 3.063, 19.726], [2.978, 10.087, 22.038], [8.228, 10.087, 22.042], [5.747, 8.336, 23.803], [1.912, 7.42, 13.322], [8.656, 2.78, 11.02], [8.765, 4.538, 15.946], [2.165, 2.913, 14.701], [2.164, 5.283, 17.323], [7.436, 1.129, 14.877], [9.641, 0.058, 15.331], [2.209, 6.34, 15.8], [9.58, 5.119, 14.371], [6.476, 2.182, 13.774], [0.608, 10.219, 16.471], [9.556, 10.168, 17.881], [8.637, 5.523, 17.673], [6.94, 4.236, 17.872], [1.724, 10.014, 17.999], [0.483, 3.849, 15.077], [5.93, 5.582, 13.917], [4.15, 8.498, 16.86], [0.63, 2.349, 12.078], [3.249, 4.078, 15.959], [7.574, 1.854, 17.687], [1.756, 3.324, 18.087], [5.582, 7.703, 14.182], [9.325, 4.086, 19.015]]}, "structure_after_r2SCAN": {"cell_angstrom": [10.5, 10.5, 29.0], "elements": "O O O Si O Si Si Si Si O O O Si O O Si O O Si O Si O O Si O Si O Si O Si O O O O O Si O O Si O Si O O O O O O Si O O O O O O O Si O Si Si Si Si O Si O O O O O Si O O O O Hf O Hf Hf O O O O O O O O O Hf Hf O O O Hf O Hf O O O O Hf O Hf O O O Hf O Hf Hf O O O O Hf Hf Hf O Hf Hf O Hf O O O Hf Hf Hf O O O Hf O Hf O O O O O O O O Hf O O O O Po O Po Ti O O O Ti Ti Ti O Po O O O Po O O O O O O O", "tags": "101001111001011111000011000010001111110101010010000100011110101101010100221221221222211121211122222122112111212212211112111122121221112121111222111111111111111111111111", "positions_angstrom": [[2.368, 7.88, 10.586], [8.64, 5.703, 7.426], [2.442, 9.876, 9.022], [5.654, 4.928, 6.616], [6.681, 10.021, 8.725], [6.238, 1.078, 9.008], [4.292, 5.278, 10.752], [2.985, 7.669, 12.071], [1.737, 4.9, 9.122], [6.353, 4.644, 8.062], [8.553, 8.902, 7.307], [4.477, 3.7, 11.076], [1.719, 0.686, 8.407], [8.814, 0.712, 12.012], [2.23, 4.281, 12.838], [9.651, 9.942, 11.379], [5.075, 1.26, 10.132], [0.746, 10.307, 11.442], [2.967, 1.622, 5.838], [2.766, 3.223, 5.526], [8.082, 9.222, 8.805], [2.188, 3.916, 7.895], [9.294, 8.821, 12.466], [1.41, 1.241, 11.167], [8.873, 7.211, 5.278], [7.969, 4.474, 8.272], [9.904, 9.843, 5.266], [2.728, 4.519, 6.48], [0.974, 4.284, 10.396], [0.227, 0.651, 5.807], [0.451, 7.987, 6.648], [4.494, 1.259, 5.344], [10.006, 4.554, 12.563], [9.238, 9.713, 9.814], [8.348, 4.487, 9.821], [3.081, 8.389, 9.198], [1.18, 1.613, 9.603], [7.417, 7.786, 9.33], [8.563, 2.838, 5.884], [2.946, 1.414, 11.493], [8.208, 5.837, 5.855], [7.51, 1.836, 9.651], [2.876, 1.287, 7.432], [7.298, 3.184, 12.44], [8.455, 3.114, 7.498], [5.592, 3.574, 5.75], [3.877, 6.268, 12.013], [9.53, 8.482, 6.094], [0.432, 0.506, 7.423], [6.58, 5.996, 5.808], [1.726, 0.815, 5.145], [3.97, 8.921, 12.437], [4.114, 5.325, 6.741], [0.811, 6.047, 8.434], [7.326, 1.817, 5.469], [1.333, 7.518, 14.742], [6.248, 7.98, 11.614], [4.405, 2.084, 11.356], [6.017, 7.514, 10.084], [1.43, 6.865, 7.182], [5.543, 8.782, 12.826], [1.761, 5.754, 6.031], [0.909, 3.998, 12.0], [3.152, 5.461, 9.65], [8.563, 4.352, 5.199], [5.676, 5.923, 10.224], [5.712, 1.647, 7.583], [4.691, 8.255, 9.438], [5.797, 2.002, 6.012], [10.322, 6.902, 14.649], [2.737, 7.598, 7.812], [9.898, 2.016, 5.503], [8.445, 3.277, 21.956], [9.919, 10.276, 23.34], [6.804, 7.071, 18.003], [9.921, 3.276, 23.34], [2.082, 8.526, 22.237], [7.196, 5.045, 20.137], [0.715, 5.024, 23.708], [3.195, 6.776, 21.952], [2.037, 1.75, 19.951], [5.916, 6.778, 21.758], [8.774, 1.528, 23.769], [3.523, 5.026, 23.766], [8.443, 6.78, 21.956], [1.299, 8.994, 15.396], [5.269, 4.1, 16.935], [8.335, 9.956, 13.823], [0.714, 8.527, 23.711], [5.922, 3.615, 14.861], [5.915, 10.277, 21.759], [6.0, 10.146, 19.58], [7.677, 9.065, 20.081], [5.761, 6.353, 19.543], [0.668, 3.276, 21.752], [5.963, 1.526, 23.715], [3.197, 3.277, 21.952], [8.774, 8.529, 23.769], [4.669, 3.275, 23.342], [6.629, 9.858, 17.627], [7.332, 1.528, 22.244], [3.522, 1.527, 23.766], [10.061, 8.22, 19.531], [4.162, 0.204, 18.962], [7.334, 5.027, 22.242], [6.411, 10.078, 13.112], [3.329, 8.855, 18.494], [9.484, 10.037, 19.881], [0.666, 10.275, 21.753], [4.59, 5.204, 18.445], [0.666, 6.777, 21.754], [8.775, 5.029, 23.768], [6.095, 8.112, 16.402], [7.33, 8.528, 22.246], [2.084, 5.025, 22.237], [9.655, 1.759, 19.805], [1.02, 6.912, 19.635], [2.847, 1.578, 18.085], [1.609, 5.021, 20.178], [4.666, 10.276, 23.343], [2.153, 8.462, 20.161], [2.626, 6.885, 18.273], [0.431, 5.979, 17.736], [7.915, 2.944, 19.322], [2.083, 1.527, 22.236], [9.919, 6.777, 23.34], [4.995, 8.289, 19.606], [5.964, 5.026, 23.713], [4.547, 2.352, 17.377], [4.667, 6.775, 23.343], [5.918, 3.276, 21.758], [8.107, 0.34, 16.673], [1.72, 1.469, 16.171], [7.934, 5.905, 13.661], [3.521, 8.526, 23.764], [7.691, 8.985, 15.437], [0.714, 1.527, 23.708], [7.008, 1.353, 20.138], [5.886, 6.001, 15.872], [4.941, 1.849, 12.854], [0.717, 3.252, 19.651], [3.194, 10.277, 21.953], [8.443, 10.278, 21.956], [5.962, 8.526, 23.718], [1.874, 7.555, 13.208], [8.654, 2.809, 11.012], [8.795, 4.793, 15.88], [2.245, 3.135, 14.726], [2.106, 5.488, 17.182], [7.462, 1.204, 14.813], [9.722, 0.199, 15.215], [2.193, 6.524, 15.656], [9.614, 5.293, 14.333], [6.443, 2.268, 13.789], [0.7, 10.399, 16.382], [9.729, 10.286, 17.777], [8.674, 5.646, 17.687], [7.097, 4.251, 17.786], [1.895, 10.179, 17.86], [0.611, 4.131, 15.112], [6.002, 5.693, 13.894], [4.29, 8.615, 16.75], [0.636, 2.354, 12.062], [3.363, 4.35, 15.897], [7.88, 1.942, 17.653], [1.859, 3.509, 17.958], [5.626, 7.802, 14.15], [9.512, 4.209, 18.937]]}, "run_times": ["melt and quench of 2 cells with the learned potential PET-MAD, 64 runs (168 atoms): 2,137 to 4,847 s each on 4 vCPUs (AMD EPYC, Intel Xeon).", "r²SCAN relaxation, 127 runs (168 atoms): 443 to 2,405 s each on 16 vCPUs (AMD EPYC, Intel Xeon).", "HSE06 single point, 4 runs (168 atoms): 873 to 1,854 s each on 16 vCPUs (AMD EPYC, Intel Xeon)."]}